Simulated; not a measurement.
{"formula": "SrPtGe", "space_group": "I4_1md", "property": "plasma frequency and Fermi velocity", "method": {"name": "r²SCAN", "program": "The DFT code and BoltzTraP2 26.3.1", "known_error": "In our tests on 28 metals, its plasma frequencies missed the measured ones by 13% in the median and were mostly too high, most of all in the magnets Fe and FeSn, at 1.7 and 2.6 times the measured."}, "notes": ["BoltzTraP2 interpolated the bands from 918 irreducible k-points. The sums over the Fermi surface are at 300 K, without spin–orbit coupling. The plasma frequency is Drude's, unscreened. All electrons are taken to have one mean free path λ, which isn't calculated. Correlations that make electrons heavier are left out."], "values": {"plasma_frequency_eV": 2.35, "rms_fermi_velocity_1e5_m_per_s": 3.55, "resistivity_times_mean_free_path_1e-16_ohm_m2": 39.2, "lowest_plasma_frequency_eV": 2.32, "highest_plasma_frequency_eV": 2.41, "resistivity_times_mean_free_path_along_best_axis_1e-16_ohm_m2": 33.3, "resistivity_times_mean_free_path_along_worst_axis_1e-16_ohm_m2": 60.7}, "structure": {"cell": {"a": 4.482, "c": 14.186}, "sites": [["Sr", "4a", 0, 0, 0], ["Pt", "4a", 0, 0, 0.4104], ["Ge", "4a", 0, 0, 0.583]], "relaxed_in": "r²SCAN", "starting_structure": "a calculated one from the Alexandria database"}, "ground_state": {"method": "r²SCAN", "program": "dft", "energy_above_hull_meV_per_atom": 47, "magnetic_order": "none"}, "notes_on_the_results": {"notes": ["The plasma frequency is 2.32 eV in the ab plane and 2.41 along c, with a root mean square of 2.35. On their own k-mesh, these sums have 0.40 states per eV and atom at the Fermi level.", "The resistivity times λ is 33.3 × 10⁻¹⁶ Ω m² in the ab plane and 60.7 along c, with a harmonic mean of 39.2.", "The remaining notes are on the crystal's structure and ground state.", "The crystal lies 47 meV per atom above another structure of this formula, one from the Materials Project in space group P2_13."]}, "run_times": {"this_property": ["r²SCAN single point with band energies, 2 runs (6 atoms, 288 k-points): 14 s (bands at 60 k-points) and 15 s (bands at 161 k-points) on 4 vCPUs (AMD EPYC).", "r²SCAN single point with band energies, 5 runs (6 atoms, 288 k-points): from 10 s (bands at 330 k-points) to 20 s (bands at 918 k-points) on 16 vCPUs (AMD EPYC), summing to 70 s.", "BoltzTraP2, band interpolation and Boltzmann transport, 4 runs (6 atoms, 5 bands): from 5 s (60 irreducible k-points) to 8 s (918 irreducible k-points) on 4 vCPUs (Intel Xeon), summing to 23 s.", "Together these used 22 vCPU-minutes."]}}